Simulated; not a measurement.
{"formula": "La6FeCoIn2", "space_group": "I4mm", "property": "surface energy and work function", "of": {"face": "(0 0 1)", "terminations": ["La2In2, with Fe at 2.41 Å beneath it as cut", "La4Co, with Fe at 0.21 Å beneath it as cut"]}, "method": {"name": "r²SCAN on a slab", "program": "dft", "known_error": "In our r²SCAN tests, work functions were 0.2 eV too low on average and up to 0.7 (37 faces of 16 crystals), and five elements' mean surface energies within 21% of measurement; compounds' are untested."}, "notes": ["The slab has no spin, so any moment that Fe or Co would take up at the face is left out.", "The surface stress is rough: in our test on one face of a metal, it went from 0.8 to 1.9 N/m with the mesh and the thickness.", "The slab's two sides differ, so its energy and stress are their means, and any pair of numbers is in the order of the terminations.", "The slab is bare and stoichiometric. A learned potential (PET-OMat) chose its cut and starting positions, from which r²SCAN relaxed it, with its middle held. A reconstruction may have been missed, and no other thickness was tried.", "The remaining notes are on the crystal's structure and ground state.", "r²SCAN puts the magnetic metals Cr, Fe and Co too low in energy beside many of their compounds, so one that has been made can seem unstable, most of all where that element is among its competing phases."], "structure": {"cell": {"a": 7.485, "c": 10.526}, "sites": [["La", "2a", 0, 0, 0.006], ["La", "2a", 0, 0, 0.5], ["La", "8c", 0.2491, 0.2491, 0.2493], ["Fe", "2a", 0, 0, 0.2288], ["Co", "2a", 0, 0, 0.7468], ["In", "4b", 0, 0.5, 0.4968]], "relaxed_in": "r²SCAN", "starting_structure": "a calculated one from the Alexandria database", "slab": {"atoms": 30, "thickness_A": 15.8, "surface_cell": {"a": 7.48, "b": 7.48, "gamma": 90.0}}}, "values": {"mean_surface_energy_J_per_m2": 0.76, "work_function_eV": [2.85, 2.96], "mean_tensile_surface_stress_averaged_over_directions_N_per_m": 0.8, "outer_atoms_move_out_from_slab_middle_A": [{"In": -0.38, "La": 0.12}, {"Co": -0.18, "La": -0.12}]}, "ground_state": {"method": "r²SCAN", "program": "dft", "energy_above_hull_meV_per_atom": 121, "magnetic_order": "none"}, "notes_on_the_results": {"notes": ["The cut breaks 14.3 La–In (3.71 Å), 14.3 La–La (3.73 to 3.79 Å), 1.8 La–Co (2.73 Å) and 1.8 La–Fe (2.85 Å) bonds per nm², for the two new faces together.", "Another cut of this face gives 0.75 J/m², as the mean of its two sides."]}, "run_times": {"this_property": ["The learned potential PET-OMat, first guess at the structure, which DFT may not use (10 atoms): 10 s on 4 vCPUs (AMD EPYC).", "The learned potential PET-OMat, screening and relaxations of candidate slabs, 3 runs (at most 112 atoms): from 67 s (1 face) to 5.5 min (12 faces) on 16 vCPUs, summing to 7.7 min.", "r²SCAN relaxation in a fixed cell, 5 runs (30 atoms, 25 k-points, cell with vacuum): from 85 s (8 steps) to 5.4 min (7 steps) on 16 vCPUs (Intel Xeon), summing to 17 min.", "r²SCAN single point, 8 runs: from 36 s to 3.1 min (both of those: 30 atoms, 64 k-points, cell with vacuum) on 16 vCPUs, summing to 14 min.", "Together these used 10 vCPU-hours.", "These runs were for 5 cuts of its faces together."]}}